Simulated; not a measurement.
{"step": "TaI5* → TaI4* + I*", "covered_by": "CH3*, 10 in the cell, or 7.2 a nm²", "face": "Al₃Ta(110)", "about": "Part of a network of reactions for the thermal atomic layer deposition of Al3Ta on itself. The slab was cut from the crystal at rev-vdW-DF2's lattice (a = 3.846, c = 8.550 Å), and is 8.1 Å thick, with its lowest 57% of atoms held and Al outermost. In rev-vdW-DF2 it had the lowest surface energy of 23 endings of 9 low-index faces that aren't polar, each in its smallest cell, at chemical potentials midway between those of the film's equilibria with its two neighbouring solids. In rev-vdW-DF2's tests of this slab with Cl, CO and an adatom, a finer k-mesh than the energies' moved an energy of adsorption by up to 0.01 eV (0.7%), a wider cell (where the site was the same) by 0.01 eV (0.6%), and more held layers by 0.04 eV (2.3%), where the percentages are of those energies' mean size.", "method": "Plane-wave PAW DFT in our DFT code. rev-vdW-DF2 made the structures and vibrations, from starts that learned potentials proposed, and r²SCAN+rVV10, optB88-vdW and RPBE are single points on those structures. optB88-vdW is close kin to rev-vdW-DF2, so their agreement shows little. RPBE has no dispersion, so it binds large fragments too weakly, to the slab and to each other. A star marks what is adsorbed. Energies are electronic, with no zero-point energy unless they say so. PET-MAD ran with D3 dispersion. The slab is Al66Ta18, with its lowest 48 atoms held, in a cell of 1.40 nm² by 30 Å, with a dipole correction. Its k-mesh is 2×2 shifted for structures and 3×3 for energies, which are extrapolated from a Gaussian smearing of 0.2 eV. Each energy had a search for lower electronic states. rev-vdW-DF2's also tested for a magnet, and the other methods have spin only where it found one. In a bond or a structure the slab's atoms are marked (s) and the layer's (l), and z is from the slab's highest atom under the layer alone. Atoms count as bonded within 1.22 times the sum of their covalent radii plus 0.1 Å, and hollows of different stacking aren't told apart. Wavenumbers are with the slab held still, so by the reduced mass the stretch of a bond to one of its atoms is too low, by up to about half where that atom is much the lighter. The layer is held still too, so the stretch of a heavy atom's bond to one of its light atoms can be several times too low. The layer's copies are spectators, and whatever the equation names is added to them. Every structure has that same count, which stay whole on the slab but are arranged anew, and its energy is taken against the layer alone, as its own search arranged it, which needn't be the lowest way. What is added can squeeze the spectators into the rest of a small cell, which can cost more than on a wide face at this coverage. Only a metal atom that is added, bare or in a complex, may bond to spectators, and not if one of its ligands is their like. Any other bond to one counts as another species, and so as another step. Whether such a layer would form, or last at a process's temperature, isn't tested here. Each reactant and product is at its lowest found, in a cell of its own with the whole layer. But TaI5* was sought by landing the free molecule, so a lower form may lie behind a barrier. A path may pass through such a form, and the values still count from the given one.", "the_layer_alone_in_rev-vdW-DF2": {"copies_by_their_bonds": {"C to 1 Al": 9, "C to 1 Al and 1 Ta; H to 1 Ta": 1}}, "search": "The learned potential PET-MAD began 18 scans and 40 guesses with the bonds half made, tried tops in 64 further arrangements of the spectators, and refined the lowest. DFT tried 4 of its lowest paths, and a lower one may exist. Moves between sites, of the spectators too, are taken to be faster than the step.", "known_errors": ["Against 15 barriers of small molecules on Ru, Rh, Ir and NiAl, derived from measurements (three are those of functionals that match molecular beams, one of them RPBE), the mean absolute error was 0.41 eV (46% of the mean size) in rev-vdW-DF2, 0.50 (55%) in r²SCAN+rVV10, 0.35 (39%) in optB88-vdW and 0.16 (18%) in RPBE. On average rev-vdW-DF2 put the 7 from the gas 0.56 eV (77%) too low, the 5 splittings on the surface 0.29 eV (31%) too low and the 3 recombinations 0.28 eV (22%) too high. In rev-vdW-DF2, 29 differences between them of over 0.2 eV (0.87 on average) were 58% off, and 86% had the right sign. So rev-vdW-DF2 missed our pass mark (0.2 eV and 25%, with differences under 50% off and 85% right in sign). RPBE met it. Trends between faces are barely tested. No measured case had a halogen, a precursor or a large ligand, or was on Mo or a silicide.", "In all 26 whole reactions that were checked against tabulated enthalpies (of metal halides, carbonyls and RuO₄), all four methods put the way from the gaseous precursor to the film too far uphill, by a mean 1.6 to 1.9 eV a molecule (47% to 57% of the mean size). Their spread doesn't show this error, and how it's shared among the steps is unknown.", "That check is of clean faces. Among spectators only two values were checked, water's binding among O on Ru and CO's barrier to burning among O on Rh (with 0.44 of a layer, against the measured 0.5), and the mean absolute error was 0.18 eV (20% of the mean size) in rev-vdW-DF2, 0.33 (37%) in r²SCAN+rVV10, 0.18 (21%) in optB88-vdW and 0.27 (30%) in RPBE. These are too few for a pass.", "A lower arrangement may exist. A fragment that is no step's reactant has seldom had such a start.", "Of 161 random states and tops on covered faces, a search twice as long from another seed found one lower by over 0.1 eV for 29 (18%), by 1.12 eV at most, and only a higher one for 25. It found one for 1 of the 2 that had none.", "In 14 random cases with no spin in the narrower cells, VASP's r²SCAN+rVV10 gave the saddles' heights over their two ends within 0.008 eV of this program's on average (1.0% of their mean size), and 0.04 eV at worst."], "outcome": "On the lowest proposed path DFT couldn't converge this step's saddle, so the barrier is only an estimate, which may be too high or too low. The top is no stationary point: DFT relaxed it with its reacting coordinates held where PET-MAD's path was highest, and with springs on any other bond within the adsorbate that was about to part. ", "top_above_the_reactants_eV": {"clean": {"rev-vdW-DF2": 0.12, "r²SCAN+rVV10": 0.36, "optB88-vdW": 0.17, "RPBE": 0.27}}, "top_above_the_free_molecule_eV": {"clean": {"rev-vdW-DF2": -2.57, "r²SCAN+rVV10": -2.53, "optB88-vdW": -2.49, "RPBE": -0.83}}, "in_rev-vdW-DF2": {"apart": {"TaI5*": "it lies clear of the slab"}, "at_the_top": {"bonds_to_the_slab_Å": {"I4–Al(s)": [2.75, 2.99]}, "own_bonds_Å": {"Ta1–I2": 2.62, "Ta1–I3": 2.62, "Ta1–I5": 2.62, "Ta1–I6": 2.62}, "bader_charge_e": -0.48, "bader_charges_e": {"Ta1": 1.55, "I2": -0.35, "I3": -0.35, "I4": -0.64, "I5": -0.35, "I6": -0.35}, "work_function_eV": {"the_layer_alone": 4.8, "with_it": 4.4}, "moment_of_the_cell_μB": 0.8, "wavenumbers_cm-1": "11i 6 12 13 21 25 37 41 45 50 58 58 64 101 163 208 218 221", "to_the_nearest_spectators_Å": ["I4–H(l) 3.04", "I3–H(l) 3.09", "I3–H(l) 3.10"], "structure_Å": "Ta1 0.00 0.00 5.94; I2 0.17 2.57 5.46; I3 1.92 -1.38 4.81; I4 -1.29 0.68 2.26; I5 0.52 -0.18 8.50; I6 -2.34 -1.14 5.67; Al(s) -0.16 1.02 -0.22; Al(s) -2.87 0.94 -0.26; H(l) -1.87 -2.31 2.19; H(l) 2.02 0.67 2.50; H(l) 1.76 -2.29 1.85"}}, "notes": ["TaI5* is bound differently on the clean face (Ta to 3 Al and 1 Ta; I to 2 Al (×2); I to 1 Al (×2)), so the two faces' values are of unlike states.", "The two faces' tops are bound in unlike ways, so their difference includes a change of path.", "In RPBE the reactant lies above the free molecule at this structure, so barriers and rates from that state mean little there."], "doubts": ["The barrier to getting through the layer from the gas has no estimate here, and may be what limits this step.", "Some of these results are doubtful; see the notes after them."], "notes_on_the_results": {"doubts": ["In rev-vdW-DF2 1 of 5 starts of TaI5* on the clean face didn't stay as they were. The lowest of those became TaI4* + I*, 1.18 eV below the given state, which may be short-lived."]}, "run_times": ["a search for a fragment's layers with the learned potential PET-MAD (172 atoms): 5,309 s on 16 vCPUs (AMD EPYC).", "anneals by molecular dynamics, and relaxations with a learned potential, and not DFT (124 atoms): 147 s on one shared H100.", "relaxations with a learned potential, and not DFT (124 atoms): 4 s on one shared H100.", "rev-vdW-DF2 relaxation of a slab in our DFT code, 5 runs (124 atoms): 135 to 357 s each on 16 vCPUs (AMD EPYC, Intel Xeon).", "rev-vdW-DF2 single point on a slab in our DFT code, with a search for lower electronic states, 3 runs (124 atoms): 40 to 398 s each on 16 vCPUs (AMD EPYC).", "a search for a fragment's poses with the learned potential PET-MAD (90 atoms): 703 s on 16 vCPUs (Intel Xeon).", "a search for a step's saddles with the learned potential PET-MAD, 2 runs (90 to 130 atoms): 1,010 to 2,729 s each on 16 vCPUs (AMD EPYC).", "a search for a fragment's poses among spectators with the learned potential PET-MAD (130 atoms): 1,661 s on 16 vCPUs (Intel Xeon).", "rev-vdW-DF2 search for a saddle and its ends in our DFT code, with the learned potential PET-MAD choosing the steps (130 atoms): 13,423 s on 16 vCPUs (Intel Xeon).", "r²SCAN+rVV10 single point on a slab in our DFT code, with a search for lower electronic states (124 atoms): 282 s on 16 vCPUs (Intel Xeon).", "optB88-vdW single point on a slab in our DFT code, with a search for lower electronic states (124 atoms): 262 s on 16 vCPUs (Intel Xeon).", "RPBE single point on a slab in our DFT code, with a search for lower electronic states (124 atoms): 87 s on 16 vCPUs (AMD EPYC).", "rev-vdW-DF2 single point on a slab in our DFT code, with a search for lower electronic states (130 atoms): 611 s on 32 vCPUs (Intel Xeon).", "r²SCAN+rVV10 single point on a slab in our DFT code, with a search for lower electronic states (130 atoms): 1,319 s on 32 vCPUs (Intel Xeon).", "optB88-vdW single point on a slab in our DFT code, with a search for lower electronic states (130 atoms): 638 s on 32 vCPUs (Intel Xeon).", "RPBE single point on a slab in our DFT code, with a search for lower electronic states (130 atoms): 246 s on 32 vCPUs (AMD EPYC).", "rev-vdW-DF2 force constants of an adsorbate by finite differences in our DFT code (130 atoms): 1,526 s on 16 vCPUs (Intel Xeon)."]}